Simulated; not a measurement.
{"formula": "KPbMn2Br8", "space_group": "P-3", "property": "magnetic ground state among collinear orders", "method": {"name": "r²SCAN+U+rVV10 (U = 1.7 eV on Mn)", "program": "dft", "known_error": "On oxides and halides with a U in our tests, it told rightly whether a magnet has a net moment or is an antiferromagnet in 158 of 184, missed measured ordered moments by 0.3 μB on average, and gave an order to 10 of 11 that really have none. Its competing phases and elements may have used any of our builds. Put on one zero, their energies agreed within 0.13 meV per atom in nine of ten, but about one magnetic run in fifty ended in another state."}, "notes": ["The moments are spins alone, and a site's is that within a sphere whose radius is about 0.4 of its atom's shortest bond.", "A label such as Br2 counts that element's sites, in the structure's order.", "The values with spin–orbit coupling rest on a further run, with no atom moved and the spins started along c. All the others leave it out.", "The polarisation is averaged over about 0.1 eV."], "caution": "Some of these results are doubtful; see the notes after them.", "values": {"magnetic_order": "ferromagnetic", "kind_of_order_is_decided_in_this_method": true, "net_moment_μB_per_formula_unit": 9.0, "magnetisation_T": 0.27, "site_moments_μB": {"Pb": -0.09, "Mn": 4.31, "Br2": -0.05}, "spin_polarisation_at_fermi_level_percent": 100, "whole_band_gap_of_the_insulating_spin_eV": 3.93, "with_spin_orbit": {"sizes_of_spin_moments_μB": {"Mn": 4.31}, "net_spin_moment_μB_per_formula_unit": 9.02}, "without_it_on_the_same_k_points": {"sizes_of_spin_moments_μB": {"Mn": 4.31}, "net_spin_moment_μB_per_formula_unit": 9.0}, "list_of_orders": [{"order": "parallel spins", "energy_meV_per_magnetic_atom": 0}, {"order": "spins opposed in all of the Mn–Mn pairs at 6.18 Å and none at 6.35 Å", "energy_meV_per_magnetic_atom": 17.9}, {"order": "spins opposed in 1/3 of the Mn–Mn pairs at 6.18 Å and 2/3 at 6.35 Å", "energy_meV_per_magnetic_atom": 44}, {"order": "spins opposed in 2/3 of the Mn–Mn pairs at 6.18 Å and 2/3 at 6.35 Å", "energy_meV_per_magnetic_atom": 44}]}, "structure": {"cell": {"a": 6.833, "c": 9.732}, "sites": [["K", "1a", 0, 0, 0], ["Pb", "1b", 0, 0, 0.5], ["Mn", "2d", "1/3", "2/3", 0.2444], ["Br", "2d", "1/3", "2/3", -0.0057], ["Br", "6g", 0.0243, 0.3446, 0.6838]], "relaxed_in": "r²SCAN+U+rVV10 (U = 1.7 eV on Mn)", "starting_structure": "a calculated one from the Alexandria database"}, "ground_state": {"method": "r²SCAN+U+rVV10", "program": "dft", "energy_above_hull_meV_per_atom": 123}, "notes_on_the_results": {"notes": ["By their coarse meshes of k-points, the list's energies can be several meV off.", "This is the lowest state found from eight collinear starts. The list's distances and energies, per Mn, are from rougher runs with fewer k-points, on the structure relaxed from parallel spins. With the two compared states relaxed and with the full k-points, the best other state lies 15.2 meV per Mn higher. The list leaves out further states, from +56 up.", "The electrons with a U may settle in several states, and this is the lowest that a search found in this cell.", "It is a half-metal, with its gap in the minority spin.", "The crystal comes out as a metal with its U, which suits insulators: a U favours moments, and an order of charges or orbitals that would open a gap can be missed.", "Spin–orbit coupling takes the ground state's density of states at the Fermi level from 0.15 to 0.21 per eV per atom."]}}